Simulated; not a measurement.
{"formula": "Na4Ga3Ge3O12Cl", "space_group": "P-43n", "property": "phonon spectrum", "method": {"name": "harmonic phonons by finite displacements in r²SCAN", "program": "The DFT code for the forces and phonopy 4.13 for the interpolation, with our own scripts for the force constants and sums", "known_error": "In our tests of r²SCAN on insulators without moments, the highest optical frequency at Γ, without any longitudinal shift, was typically 1.3% from the measured one (91 crystals) and the entropy at 298 K 1.2% (62), with nine in ten within about 6 and 4%, but one soft polar mode was 30% too low."}, "notes": ["The force constants are from frozen waves at 4 distinct wavevectors, on a superlattice that is at least 18 Å across.", "The LO–TO splitting is from Born charges and ε∞ found by perturbation theory with r²SCAN.", "The sums over the modes are given whether or not the crystal survives to each temperature, and leave out anharmonicity and thermal expansion.", "An instability between the calculated wavevectors could be missed, as could a weak one to a uniform strain.", "The Debye temperature is that of a Debye spectrum with the same mean frequency, and can lie far from the usual one, which rests on the sound waves.", "The dispersion's lines are in the reciprocal axes of the conventional cell, and run from Γ up to the wave that doubles the primitive cell. A point with * is interpolated, which is least sure for the lowest branches, and can make a real mode imaginary. At ζ = 0 the longitudinal modes have their shift for that direction. Only the lowest and the highest modes are listed, and … stands for the rest.", "The remaining notes are on the crystal's structure and ground state.", "The gap in r²SCAN is typically 20 to 30% too narrow, by our tests."], "values": {"has_imaginary_modes": false, "highest_frequency_cm-1": 876, "optical_frequencies_at_gamma_cm-1": [76, 76, 76, 78, 78, 78, 78, 78, 78, 98, 98, 98, 104, 104, 104, 106, 106, 106, 110, 110, 110, 120, 120, 120, 149, 149, 149, 160, 160, 160, 175, 175, 175, 178, 178, 181, 181, 181, 188, 188, 188, 190, 195, 195, 195, 201, 201, 201, 205, 210, 210, 210, 213, 213, 219, 219, 227, 227, 227, 243, 243, 243, 248, 248, 248, 250, 266, 266, 266, 274, 282, 282, 283, 283, 283, 296, 296, 296, 301, 301, 301, 303, 303, 303, 357, 357, 380, 477, 478, 478, 479, 479, 479, 511, 511, 511, 516, 516, 522, 522, 522, 538, 538, 538, 546, 560, 560, 560, 563, 563, 563, 756, 775, 775, 775, 779, 779, 779, 792, 792, 792, 793, 793, 793, 851, 851, 859, 861, 861, 861, 864, 864, 876, 876, 876], "frequencies_at_zone_boundary_cm-1": {"M": [46, 46, 48, 52, 63, 64, 71, 71, 82, 83, 83, 85, 90, 90, 99, 101, 110, 110, 117, 117, 118, 120, 120, 121, 121, 127, 127, 130, 130, 134, 146, 150, 156, 167, 169, 169, 169, 172, 178, 179, 179, 191, 193, 195, 195, 200, 201, 201, 202, 202, 205, 205, 205, 210, 210, 222, 222, 225, 225, 232, 233, 235, 235, 237, 242, 247, 252, 259, 261, 261, 262, 265, 270, 270, 275, 284, 285, 291, 291, 296, 296, 298, 298, 298, 303, 324, 350, 350, 359, 363, 474, 475, 477, 477, 481, 485, 502, 507, 512, 512, 518, 525, 531, 531, 538, 538, 540, 541, 550, 552, 563, 563, 579, 579, 766, 767, 770, 770, 775, 779, 792, 792, 793, 793, 794, 794, 851, 852, 859, 859, 859, 861, 862, 866, 871, 871, 871, 875], "X": [49, 49, 51, 51, 71, 71, 76, 76, 81, 81, 82, 82, 98, 98, 99, 99, 99, 99, 103, 103, 109, 109, 112, 112, 116, 116, 141, 141, 153, 153, 156, 156, 157, 157, 168, 168, 177, 177, 180, 180, 183, 183, 191, 191, 198, 198, 198, 198, 202, 202, 204, 204, 206, 206, 206, 206, 226, 226, 228, 228, 237, 237, 241, 241, 241, 241, 257, 257, 263, 263, 265, 265, 270, 270, 284, 284, 287, 287, 295, 295, 298, 298, 303, 303, 303, 303, 337, 337, 371, 371, 476, 476, 477, 477, 482, 482, 505, 505, 514, 514, 522, 522, 525, 525, 536, 536, 548, 548, 560, 560, 564, 564, 570, 570, 764, 764, 775, 775, 779, 779, 793, 793, 793, 793, 793, 793, 850, 850, 858, 858, 861, 861, 861, 861, 872, 872, 876, 876], "R": [66, 66, 66, 66, 66, 66, 66, 66, 66, 66, 78, 78, 78, 78, 78, 78, 112, 112, 112, 112, 130, 130, 130, 130, 130, 130, 139, 139, 148, 148, 148, 148, 148, 148, 152, 152, 179, 179, 179, 179, 179, 179, 197, 197, 201, 201, 201, 201, 201, 201, 204, 204, 204, 204, 224, 224, 224, 224, 224, 224, 235, 235, 235, 235, 235, 235, 265, 265, 265, 265, 265, 265, 274, 274, 274, 274, 274, 274, 290, 290, 296, 296, 296, 296, 347, 347, 347, 347, 347, 347, 478, 478, 478, 478, 478, 478, 512, 512, 512, 512, 512, 512, 538, 538, 538, 538, 547, 547, 547, 547, 547, 547, 587, 587, 770, 770, 770, 770, 770, 770, 792, 792, 794, 794, 794, 794, 858, 858, 858, 858, 858, 858, 869, 869, 869, 869, 869, 869]}, "dispersion_cm-1": {"(ζ, 0, 0)": {"ζ = 0": [0, 0, 0, 76, 76, 76, 78, 78, 78, 78, 78, 78, 98, 98, 101, 104, 104, 104, 106, 106, 107, 110, 110, 110, 120, 120, 120, 149, 149, 149, 160, 160, 160, "…", 854, 859, 861, 861, 861, 864, 864, 876, 876, 876], "ζ = 1/4*": [26, 26, 43, 69, 69, 74, 76, 78, 79, 79, 80, 80, 97, 99, 99, 100, 102, 102, 105, 106, 106, 108, "…", 861, 861, 863, 867, 875, 876, 876], "ζ = 1/2": [49, 49, 51, 51, 71, 71, 76, 76, 81, 81, 82, 82, 98, 98, 99, 99, 99, 99, 103, 103, 109, 109, 112, 112, 116, 116, 141, 141, 153, 153, "…", 858, 858, 861, 861, 861, 861, 872, 872, 876, 876]}, "(ζ, ζ, 0)": {"ζ = 0": [0, 0, 0, 76, 76, 76, 78, 78, 78, 78, 78, 78, 98, 98, 101, 104, 104, 104, 106, 106, 107, 110, 110, 110, 120, 120, 120, 149, 149, 149, 160, 160, 160, "…", 854, 859, 861, 861, 861, 864, 864, 876, 876, 876], "ζ = 1/4*": [25, 36, 58, 64, 68, 70, 74, 75, 76, 80, 84, 85, 91, 93, 98, "…", 865, 865, 874, 876, 876], "ζ = 1/2": [46, 46, 48, 52, 63, 64, 71, 71, 82, 83, 83, 85, 90, 90, 99, 101, 110, 110, 117, 117, 118, "…", 862, 866, 871, 871, 871, 875]}, "(ζ, ζ, ζ)": {"ζ = 0": [0, 0, 0, 76, 76, 76, 78, 78, 78, 78, 78, 78, 98, 98, 101, 104, 104, 104, 106, 106, 107, 110, 110, 110, 120, 120, 120, 149, 149, 149, 160, 160, 160, "…", 854, 859, 861, 861, 861, 864, 864, 876, 876, 876], "ζ = 1/4*": [36, 36, 58, 58, 69, 73, 73, 75, 77, 77, 81, 91, 91, 91, 93, 98, 98, 105, 105, 111, 115, 116, 116, "…", 861, 862, 865, 865, 874, 874, 876], "ζ = 1/2": [66, 66, 66, 66, 66, 66, 66, 66, 66, 66, 78, 78, 78, 78, 78, 78, 112, 112, 112, 112, 130, 130, 130, 130, 130, 130, 139, 139, 148, 148, 148, 148, 148, 148, 152, 152, 179, 179, 179, 179, 179, 179, 197, 197, 201, 201, 201, 201, 201, 201, 204, 204, 204, 204, 224, 224, 224, 224, 224, 224, 235, 235, 235, 235, 235, 235, 265, 265, 265, 265, 265, 265, "…", 770, 770, 770, 770, 770, 770, 792, 792, 794, 794, 794, 794, 858, 858, 858, 858, 858, 858, 869, 869, 869, 869, 869, 869]}}, "density_of_states": {"bin_width_cm-1": 50, "percent_of_modes": [2, 10, 10, 12, 14, 12, 3, 2, 0, 4, 9, 4, 0, 0, 0, 9, 0, 9]}, "mean_frequency_cm-1": 358, "mean_frequency_by_element_cm-1": {"Na": 191, "Ga": 255, "Ge": 303, "O": 473, "Cl": 130}, "debye_temperature_of_the_mean_frequency_K": 687, "widest_gap_cm-1": 169, "branch_groups": [{"branches": 90, "range_cm-1": [0, 380], "kinetic_energy_percent": {"O": 35, "Na": 26, "Ga": 16, "Ge": 15}}, {"branches": 6, "range_cm-1": [474, 485], "kinetic_energy_percent": {"O": 88, "Ga": 10}}, {"branches": 18, "range_cm-1": [502, 587], "kinetic_energy_percent": {"O": 76, "Ge": 12, "Ga": 12}}, {"branches": 6, "range_cm-1": [756, 779], "kinetic_energy_percent": {"O": 88, "Ge": 10}}, {"branches": 6, "range_cm-1": [792, 794], "kinetic_energy_percent": {"O": 88, "Ge": 10}}, {"branches": 12, "range_cm-1": [850, 876], "kinetic_energy_percent": {"O": 92}}], "zero_point_energy_meV_per_atom": 66.6, "vibrational_free_energy_meV_per_atom": {"50 K": 66, "100 K": 64, "200 K": 53, "298 K": 34, "600 K": -60, "1000 K": -239}, "vibrational_entropy_J_per_K_mol_atoms": {"50 K": 1.9, "100 K": 6.4, "200 K": 15.0, "298 K": 21.9, "600 K": 36.8, "1000 K": 48.8}, "isochoric_heat_capacity_J_per_K_mol_atoms": {"50 K": 3.9, "100 K": 9.4, "200 K": 15.6, "298 K": 19.0, "600 K": 22.9, "1000 K": 24.2}, "isochoric_specific_heat_at_298_K_J_per_g_K": 0.585, "mean_on_site_force_constant_N_per_m": {"Na": 56, "Ga": 394, "Ge": 611, "O": 279, "Cl": 42}, "rms_displacement_along_one_axis_at_298_K_Å": {"Na": 0.129, "Ga": 0.092, "Ge": 0.088, "O": 0.115, "Cl": 0.146}, "rms_displacement_along_one_axis_at_0_K_Å": {"Na": 0.068, "Ga": 0.04, "Ge": 0.038, "O": 0.062, "Cl": 0.066}}, "structure": {"cell": {"a": 9.115}, "sites": [["Na", "8e", 0.1694, 0.1694, 0.1694], ["Ga", "6c", 0.25, 0.5, 0], ["Ge", "6d", 0.25, 0, 0.5], ["O", "24i", 0.0826, 0.3618, 0.6454], ["Cl", "2a", 0, 0, 0]], "relaxed_in": "r²SCAN", "starting_structure": "a calculated one from the Materials Cloud three-dimensional crystals database, as copied in the data set Massive Atomic Diversity"}, "ground_state": {"method": "r²SCAN", "program": "dft", "energy_above_hull_meV_per_atom": 0, "magnetic_order": "none"}, "notes_on_the_results": {"notes": ["The optical frequencies at Γ are without the shift of the longitudinal modes, which takes none above the highest.", "The zone's boundary is listed only where a wave doubles the cell. The softest mode there has 31% of its kinetic energy on Ga, 31% on Ge, 24% on O and 13% on Na."]}, "run_times": {"this_property": ["r²SCAN single point (46 atoms, 16 k-points): 26 s on 4 vCPUs (AMD EPYC).", "r²SCAN single point, 56 runs: from 14 s (46 atoms, 16 k-points) to 46 s (92 atoms, 8 k-points) on 16 vCPUs (AMD EPYC), summing to 25 min.", "r²SCAN DFPT permittivity and Born charges with their ground state (46 atoms, 3×3×3 k-mesh, further k-points of its own for the field's response): 28 s on 16 vCPUs (AMD EPYC).", "phonopy, phonon spectrum and thermal properties from given force constants (46 atoms): 5 s on 4 vCPUs (AMD EPYC).", "phonopy, phonon density of states from given force constants (46 atoms): 2 s on 4 vCPUs (AMD EPYC).", "phonopy, phonon dispersion from given force constants (46 atoms): 2 s on 4 vCPUs (AMD EPYC).", "Together these used 6.9 vCPU-hours."]}}